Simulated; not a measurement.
{"formula": "Na3Ca2MoO6", "space_group": "C2/m", "property": "band gap", "method": {"name": "HSE06, without phonons or spin–orbit coupling", "program": "dft", "known_error": "In our one test on a magnet of a 4d or 5d metal HSE06's gap was about 2 eV wider than the measured one, and in 44 magnetic insulators of 3d metals it missed by 0.7 eV on average."}, "notes": ["Whether the gap is direct is judged in the zone of the magnetic cell, which is twice as large as the crystal's primitive cell and folds its bands.", "An atomic sphere holds only a third to three quarters of a 4d or 5d ion's spin.", "The remaining notes are on the crystal's structure and ground state.", "The gap in r²SCAN+U may be too narrow, but a U on Mo or W can also open a gap in a crystal that is really a metal.", "r²SCAN+U can choose the wrong magnetic order, or give one to a crystal that really has none.", "A U can give moments to a compound with one d electron that really has none, as it does the metal SrVO₃, and VO₂, whose ions really pair."], "caution": "Some of these results are doubtful; see the notes after them.", "values": {"band_gap_eV": 2.06, "gap_type": "indirect, but nearly direct", "least_direct_gap_eV": 2.09, "sizes_of_the_largest_moments_within_atomic_spheres_μB": {"Mo": 0.52}}, "structure": {"cell": {"a": 5.689, "b": 9.881, "c": 5.72, "beta": 109.45}, "sites": [["Na", "2a", 0, 0, 0], ["Na", "4g", 0, 0.3333, 0], ["Ca", "4h", 0, 0.1698, 0.5], ["Mo", "2d", 0, 0.5, 0.5], ["O", "4i", 0.2864, 0, 0.7], ["O", "8j", 0.2216, 0.3519, 0.7167]], "relaxed_in": "r²SCAN+U (U = 2.7 eV on Mo)", "starting_structure": "a calculated one from the Alexandria database"}, "ground_state": {"method": "r²SCAN+U", "program": "dft", "energy_above_hull_meV_per_atom": 2, "band_gap_eV": 1.6, "magnetic_order": "antiferromagnetic"}, "notes_on_the_results": {"notes": ["HSE06 can hold up moments and open a false gap in a compound of a 4d or 5d metal that is really a metal, as many ruthenates and molybdates are."]}, "run_times": {"this_property": ["HSE06 single point with band energies, 2 runs (24 atoms, 30 k-points, bands at 8 k-points, spin-polarised): 66 to 74 s each on 16 vCPUs (AMD EPYC).", "PBEsol+U single point, 2 runs (24 atoms, 12 k-points, spin-polarised): 8 to 10 s each on 4 vCPUs (AMD EPYC).", "PBEsol+U search for the lowest filling of the orbitals (24 atoms, 12 k-points, spin-polarised, light settings): 80 s on 4 vCPUs (AMD EPYC).", "Together these used 44 vCPU-minutes."]}}